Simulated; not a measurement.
{"material": "amorphous Ga₀.₈Sr₀.₂O₁.₄ on GaN", "family": "amorphous insulators on GaN and silicon carbide", "design": {"channel": "GaN", "host": "Ga", "guest": "Sr", "share": 0.2, "nitrogen": 0}, "what": "one cell of amorphous Ga₀.₈Sr₀.₂O₁.₄", "formula": "Ga40Sr10O70", "method": "Quenched from the melt with the learned potential PET-MAD, which also gave the vibrations, and relaxed with its cell in r²SCAN (our DFT code). The gap with vibrations is from one snapshot, so its difference from the gap at rest is noisy. A gap is at Γ. It passes over one filled level for every 20 anions, and up to as many empty ones that are spread over fewer than ten atoms. The optical permittivity is from r²SCAN in VASP.", "check_against_measurements": {"summary": "Barriers for holes were compared with 18 photoemission values from three groups, mostly of simple oxides on GaN. A change of insulator within one group's values was 0.63 eV off, against 1.03 eV for predicting no change, but among the metal oxides alone it was hardly better than predicting no change. Barriers for electrons failed the same check (1.6 eV off, no better than no change), and oxynitrides, the interface's own dipole and the other properties are unchecked.", "properties": {"barrier for holes": {"bar": "missed, with an error in a change of 0.63 eV, where 0.5 was allowed and predicting no change gives 1.03", "least_change_taken_as_resolved": "0.65 eV"}}, "failed": {"barrier for electrons": "an error in a change of 1.63 eV, against a bar of 0.50 and 1.60 for predicting no change"}}, "known_limit": "Against 12 measured cases on GaN and SiC, ten of this method's conduction edges were within about 0.8 eV, as often high as low. MgO's was about 3 eV too low, and that of an oxide of Al and Ti 1.5 eV too high. So a change in the barrier for electrons between insulators was no better than predicting none.", "caveats": ["By our own rule, a cell is partly crystallised if its cations' strongest Bragg peak is over half a perfect crystal's. Glassy ones have 0.15 to 0.4 of it, and some lie between.", "The hybrid's gaps of these glasses can miss those of real films by about 2 eV either way. Silica's is 9.9 eV against a measured 8.9 (Afanas'ev and Stesmans, 2000), and MgO's barriers on GaN are 2.3 eV for holes and 0.1 for electrons, against a measured 1.2 and 2.8 (Supardan and colleagues, 2019)."], "quench_ps": 14.1, "partly_crystallised": false, "density_g_cm3": 4.802, "optical_permittivity_zz": 3.226, "gap_ev": {"r2scan": 2.937, "hse06": 4.042, "dielectric_dependent_pbe0": 5.361, "dielectric_dependent_pbe0_with_vibrations": 5.195}, "cations": {"Ga": {"anions_around": 4.45, "median_bond_angstrom": 1.884}, "Sr": {"anions_around": 6.8, "median_bond_angstrom": 2.568}}, "largest_force_left_ev_angstrom": 0.034, "structure_from_learned_potential": {"lattice_angstrom": [[11.838, 0.0, 0.0], [0.0, 11.838, 0.0], [0.0, 0.0, 11.838]], "sites_fractional": [["O", 0.796, 0.4931, 0.4794], ["O", 0.5596, 0.4887, 0.0996], ["O", 0.6033, 0.2761, 0.1626], ["O", 0.234, 0.8369, 0.8959], ["O", 0.8133, 0.8648, 0.126], ["O", 0.713, 0.5298, 0.8486], ["O", 0.4015, 0.3469, 0.2416], ["Ga", 0.9145, 0.1423, 0.1399], ["Sr", 0.4578, 0.3664, 0.7298], ["Sr", 0.058, 0.2446, 0.3497], ["O", 0.6012, 0.0186, 0.1797], ["O", 0.9336, 0.7748, 0.5667], ["O", 0.2578, 0.2053, 0.4046], ["O", 0.7533, 0.7758, 0.8471], ["Ga", 0.5797, 0.5133, 0.9421], ["O", 0.0352, 0.8597, 0.8141], ["Ga", 0.5125, 0.6428, 0.1323], ["Ga", 0.7997, 0.6442, 0.9106], ["Sr", 0.8594, 0.89, 0.7206], ["Sr", 0.7828, 0.1867, 0.6374], ["O", 0.8038, 0.4338, 0.2422], ["Ga", 0.2486, 0.7403, 0.3711], ["Ga", 0.8817, 0.3931, 0.1104], ["Ga", 0.6006, 0.0763, 0.84], ["Ga", 0.3722, 0.2062, 0.301], ["Sr", 0.1011, 0.2414, 0.7314], ["Ga", 0.828, 0.7876, 0.4562], ["O", 0.9513, 0.6165, 0.867], ["O", 0.726, 0.1864, 0.8485], ["Ga", 0.3155, 0.4854, 0.262], ["Ga", 0.5501, 0.4164, 0.2432], ["Ga", 0.8724, 0.1434, 0.8956], ["O", 0.2718, 0.9807, 0.7009], ["O", 0.9895, 0.4773, 0.3893], ["Sr", 0.5575, 0.7343, 0.409], ["Sr", 0.0205, 0.8712, 0.2126], ["Ga", 0.1594, 0.9464, 0.8103], ["O", 0.2053, 0.6146, 0.8862], ["O", 0.99, 0.1245, 0.9995], ["O", 0.4052, 0.8932, 0.1193], ["Ga", 0.7727, 0.3206, 0.3539], ["O", 0.6727, 0.0035, 0.7173], ["Ga", 0.7146, 0.9706, 0.0812], ["O", 0.3445, 0.5365, 0.669], ["O", 0.0596, 0.7442, 0.0433], ["Ga", 0.3474, 0.0665, 0.8128], ["O", 0.6261, 0.3742, 0.3808], ["O", 0.804, 0.3315, 0.9952], ["O", 0.1142, 0.6793, 0.434], ["Ga", 0.0473, 0.6745, 0.5754], ["Ga", 0.9475, 0.4164, 0.5266], ["O", 0.1192, 0.4351, 0.7777], ["Ga", 0.6089, 0.7962, 0.8965], ["Ga", 0.1473, 0.1205, 0.0164], ["O", 0.6236, 0.9462, 0.9547], ["O", 0.3038, 0.4523, 0.4372], ["O", 0.3847, 0.0025, 0.9451], ["O", 0.7851, 0.1097, 0.0519], ["Ga", 0.9736, 0.4922, 0.7748], ["O", 0.7571, 0.1702, 0.2981], ["O", 0.6572, 0.3634, 0.656], ["Ga", 0.286, 0.9628, 0.1913], ["Ga", 0.7535, 0.7314, 0.1787], ["O", 0.7022, 0.8087, 0.5414], ["O", 0.3828, 0.6899, 0.0519], ["O", 0.5385, 0.5559, 0.5293], ["O", 0.3027, 0.2653, 0.6374], ["Ga", 0.2092, 0.5549, 0.74], ["Ga", 0.0999, 0.5625, 0.3189], ["O", 0.1611, 0.4151, 0.2622], ["O", 0.2772, 0.4719, 0.0893], ["O", 0.4633, 0.5571, 0.2738], ["O", 0.8699, 0.8944, 0.3571], ["O", 0.0116, 0.4702, 0.0594], ["Ga", 0.3709, 0.8345, 0.9714], ["O", 0.1989, 0.2627, 0.0418], ["O", 0.8828, 0.3641, 0.7582], ["Ga", 0.6683, 0.2503, 0.0116], ["O", 0.4656, 0.8042, 0.8451], ["Ga", 0.1406, 0.3901, 0.1076], ["O", 0.6036, 0.6675, 0.9877], ["O", 0.2362, 0.6254, 0.2651], ["Ga", 0.7326, 0.378, 0.8074], ["O", 0.0856, 0.3242, 0.5408], ["O", 0.3594, 0.7064, 0.4742], ["O", 0.6035, 0.7424, 0.2065], ["Sr", 0.3877, 0.0898, 0.545], ["O", 0.9793, 0.5377, 0.6223], ["Ga", 0.6524, 0.4542, 0.5251], ["O", 0.8221, 0.6301, 0.0704], ["O", 0.8733, 0.2824, 0.4676], ["Ga", 0.1021, 0.7379, 0.8944], ["O", 0.1903, 0.0965, 0.8644], ["Ga", 0.8595, 0.5508, 0.337], ["O", 0.5993, 0.3547, 0.9006], ["O", 0.1588, 0.6909, 0.68], ["O", 0.3667, 0.1062, 0.1782], ["O", 0.4911, 0.916, 0.5463], ["O", 0.426, 0.4888, 0.8999], ["O", 0.9334, 0.1023, 0.7609], ["O", 0.9701, 0.2821, 0.1727], ["Ga", 0.3832, 0.5565, 0.5192], ["Ga", 0.2412, 0.328, 0.5117], ["Ga", 0.9812, 0.6225, 0.083], ["Ga", 0.4785, 0.0314, 0.0724], ["O", 0.2294, 0.8819, 0.3119], ["Ga", 0.8289, 0.0408, 0.3684], ["O", 0.4725, 0.1364, 0.7575], ["O", 0.7432, 0.045, 0.4984], ["Sr", 0.4081, 0.3112, 0.0355], ["O", 0.7801, 0.6849, 0.3361], ["O", 0.5468, 0.1488, 0.9835], ["Sr", 0.3614, 0.7901, 0.6721], ["Ga", 0.6059, 0.1514, 0.2627], ["Ga", 0.3194, 0.5712, 0.9788], ["O", 0.4991, 0.1527, 0.3732], ["O", 0.1569, 0.0062, 0.1177], ["Ga", 0.6378, 0.9474, 0.5735], ["O", 0.9792, 0.6314, 0.2402], ["O", 0.9555, 0.0722, 0.2716]]}, "structure_after_r2scan": {"lattice_angstrom": [[11.995, 0.037, 0.28], [0.037, 12.016, 0.164], [0.28, 0.164, 11.489]], "sites_fractional": [["O", 0.7952, 0.5031, 0.4843], ["O", 0.5645, 0.4897, 0.0923], ["O", 0.6211, 0.2761, 0.1616], ["O", 0.2479, 0.8374, 0.888], ["O", 0.8135, 0.8588, 0.1168], ["O", 0.7114, 0.5387, 0.8286], ["O", 0.4077, 0.345, 0.2349], ["Ga", 0.9082, 0.1346, 0.156], ["Sr", 0.4548, 0.3753, 0.7151], ["Sr", 0.0576, 0.2481, 0.354], ["O", 0.5971, 0.0165, 0.1877], ["O", 0.9291, 0.7801, 0.566], ["O", 0.2552, 0.2081, 0.4079], ["O", 0.7629, 0.7835, 0.8402], ["Ga", 0.5824, 0.5197, 0.9306], ["O", 0.0503, 0.878, 0.8086], ["Ga", 0.5196, 0.6405, 0.1304], ["Ga", 0.7868, 0.6477, 0.9099], ["Sr", 0.8738, 0.9114, 0.7237], ["Sr", 0.7822, 0.1855, 0.6421], ["O", 0.7951, 0.4466, 0.232], ["Ga", 0.2435, 0.733, 0.37], ["Ga", 0.8782, 0.3877, 0.1062], ["Ga", 0.5946, 0.077, 0.8489], ["Ga", 0.3696, 0.2063, 0.2979], ["Sr", 0.0986, 0.2435, 0.7388], ["Ga", 0.8211, 0.7801, 0.4591], ["O", 0.9358, 0.5976, 0.8799], ["O", 0.7197, 0.1762, 0.8574], ["Ga", 0.319, 0.4823, 0.2612], ["Ga", 0.556, 0.4128, 0.2399], ["Ga", 0.8697, 0.1634, 0.9137], ["O", 0.2854, 0.9926, 0.7019], ["O", 0.9851, 0.4724, 0.383], ["Sr", 0.5564, 0.7359, 0.4099], ["Sr", 0.0145, 0.8589, 0.2006], ["Ga", 0.1732, 0.9581, 0.8172], ["O", 0.2128, 0.6137, 0.8892], ["O", 0.9957, 0.1545, 0.0166], ["O", 0.3992, 0.892, 0.1233], ["Ga", 0.7854, 0.3093, 0.3348], ["O", 0.6632, 0.9908, 0.7327], ["Ga", 0.713, 0.9651, 0.0877], ["O", 0.3285, 0.5354, 0.6643], ["O", 0.0544, 0.7391, 0.0225], ["Ga", 0.3536, 0.0788, 0.8137], ["O", 0.6354, 0.3684, 0.3745], ["O", 0.8175, 0.3134, 0.9871], ["O", 0.1125, 0.6683, 0.439], ["Ga", 0.0363, 0.6759, 0.5815], ["Ga", 0.9357, 0.4181, 0.5298], ["O", 0.108, 0.4332, 0.7909], ["Ga", 0.6178, 0.8081, 0.8866], ["Ga", 0.1473, 0.1295, 0.0267], ["O", 0.6183, 0.9453, 0.9666], ["O", 0.3045, 0.4502, 0.4343], ["O", 0.3989, 0.0009, 0.9388], ["O", 0.794, 0.0963, 0.0605], ["Ga", 0.9646, 0.4873, 0.7772], ["O", 0.7488, 0.1514, 0.3208], ["O", 0.6535, 0.3602, 0.6451], ["Ga", 0.2772, 0.961, 0.195], ["Ga", 0.7547, 0.729, 0.1789], ["O", 0.6916, 0.7958, 0.5453], ["O", 0.3946, 0.6914, 0.0486], ["O", 0.531, 0.5438, 0.5297], ["O", 0.2988, 0.2698, 0.6426], ["Ga", 0.1979, 0.5502, 0.7458], ["Ga", 0.0973, 0.5603, 0.3135], ["O", 0.163, 0.4147, 0.2605], ["O", 0.2877, 0.4745, 0.0833], ["O", 0.4652, 0.5515, 0.2741], ["O", 0.8516, 0.885, 0.3461], ["O", 0.0131, 0.4578, 0.0613], ["Ga", 0.3807, 0.8378, 0.9691], ["O", 0.2056, 0.2654, 0.0534], ["O", 0.8744, 0.3676, 0.7381], ["Ga", 0.667, 0.2524, 0.0009], ["O", 0.4771, 0.807, 0.8378], ["Ga", 0.1521, 0.4007, 0.1011], ["O", 0.6145, 0.6705, 0.9761], ["O", 0.2381, 0.6205, 0.2631], ["Ga", 0.7257, 0.394, 0.7813], ["O", 0.0812, 0.3269, 0.5441], ["O", 0.3559, 0.706, 0.4721], ["O", 0.6039, 0.7401, 0.2033], ["Sr", 0.3985, 0.099, 0.5491], ["O", 0.9769, 0.5376, 0.6224], ["Ga", 0.6532, 0.4526, 0.5102], ["O", 0.8184, 0.6284, 0.0707], ["O", 0.8678, 0.2872, 0.4682], ["Ga", 0.1174, 0.7447, 0.8742], ["O", 0.199, 0.1038, 0.8719], ["Ga", 0.8596, 0.549, 0.3296], ["O", 0.6069, 0.3605, 0.8949], ["O", 0.1328, 0.6884, 0.7031], ["O", 0.3593, 0.0999, 0.1834], ["O", 0.4979, 0.9217, 0.5476], ["O", 0.436, 0.4976, 0.8873], ["O", 0.9329, 0.1182, 0.7758], ["O", 0.9116, 0.2757, 0.213], ["Ga", 0.3793, 0.5557, 0.5116], ["Ga", 0.2361, 0.3289, 0.5133], ["Ga", 0.9763, 0.6147, 0.0593], ["Ga", 0.4776, 0.0274, 0.0797], ["O", 0.2157, 0.8726, 0.3128], ["Ga", 0.8338, 0.0291, 0.381], ["O", 0.4779, 0.1516, 0.7582], ["O", 0.7754, 0.0198, 0.5311], ["Sr", 0.4125, 0.3163, 0.0254], ["O", 0.7791, 0.6811, 0.3362], ["O", 0.5408, 0.1524, 0.9928], ["Sr", 0.3667, 0.7995, 0.672], ["Ga", 0.6091, 0.1492, 0.2632], ["Ga", 0.3319, 0.5797, 0.9725], ["O", 0.4952, 0.1595, 0.3712], ["O", 0.1546, 0.0026, 0.1144], ["Ga", 0.6419, 0.9352, 0.5872], ["O", 0.9833, 0.6287, 0.2272], ["O", 0.9627, 0.0666, 0.2859]]}, "run_times": ["r²SCAN and HSE06 on the channel's crystal in our DFT code (4 atoms): 11 s on 16 vCPUs (Intel Xeon).", "melt, quench and vibrations of the glass with PET-MAD, 6 runs (120 atoms): 3,420 to 3,560 s each on 4 vCPUs (AMD EPYC).", "r²SCAN relaxation of the glass in our DFT code, 6 runs (120 atoms): 211 to 1,237 s each on 16 vCPUs (AMD EPYC).", "levels of the glass in our DFT code, once with HSE06 and twice with dielectric-dependent PBE0, 6 runs (120 atoms): 498 to 1,607 s each on 16 vCPUs (AMD EPYC, Intel Xeon).", "melt and quench of the insulator on the channel with PET-MAD, 10 runs (297 atoms): 1,267 to 2,185 s each on 16 vCPUs (AMD EPYC).", "r²SCAN relaxation of the stack in our DFT code, 10 runs (387 atoms): 347 to 1,345 s each on 16 vCPUs (AMD EPYC, Intel Xeon)."]}